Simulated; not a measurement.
{"formula": "InP", "space_group": "F-43m", "property": "the electronic and static permittivities, Born charges and optical vibrations at Γ", "method": {"name": "the dielectric response, starting from the crystal as relaxed in PBE+D3", "program": "our DFT code", "run_in": "PBE+D3", "as_run": ["Our DFT code calculated the response to a field and the vibrations at Γ by perturbation theory in PBE+D3, for the relaxed crystal. The k-mesh may be coarse for the vibrations. It wasn't refined further, since a small error in their forces would change the static permittivity by under 4%."], "by_quantity": ["birefringence: PBE+D3, of the electrons alone, at long wavelengths; in size", "refractive index: PBE+D3, of the electrons alone, at long wavelengths"], "in_general": "Perturbation theory gives the electronic permittivity and, except in most magnets, the Born charges. Where it can't take the ground state's functional, another stands in. Harmonic vibrations give the ions' part. Against measurements, r²SCAN's electronic permittivity was typically 5% off (HSE06's 2%), at worst 31% high or 66% low, and the top frequency 3%. Across 120 crystals, r²SCAN's static permittivity was typically 4% off below 20, and 21% above. Our DFT code gives the electrons' response and force constants. A repeat uses VASP. Our own scripts take slopes where runs give only forces or Berry phases, impose symmetry and sum rules, find the modes, and apply Gonze and Lee's formulas.", "caveats": ["In our tests r²SCAN's ε∞ was 7% above measurement in GaAs, but 29% in Cu₂O, whose band edge has d states."]}, "caution": "Some of these results are doubtful; see the notes after them.", "structure": {"cell": {"a": 5.893}, "sites": [["In", "4a", 0, 0, 0], ["P", "4c", 0.25, 0.25, 0.25]], "relaxed_in": "PBE+D3", "starting_structure": "a measured one from the Crystallography Open Database"}, "values": {"electronic_permittivity": 11.17, "static_permittivity": 14.1, "refractive_index": 3.343, "birefringence": 0, "lowest_optical_vibration_at_Γ_in_cm⁻¹": 297, "highest_vibration_at_Γ_without_the_longitudinal_shift_in_cm⁻¹": 297, "highest_vibration_at_Γ_with_the_longitudinal_shift_in_cm⁻¹": 333}, "notes_on_the_results": {"notes": ["Our DFT code calculated the response to a field and the vibrations at Γ by perturbation theory in PBE+D3, for the relaxed crystal. The k-mesh may be coarse for the vibrations. It wasn't refined further, since a small error in their forces would change the static permittivity by under 4%.", "Electronic permittivity ε∞, with the ions held: 11.17. Well below the gap and above the vibrations, the mean gives a refractive index of 3.343. In PBE+D3, whose gaps are usually too narrow, the least direct gap is only 0.63 eV, so the index and the figures that follow from it may be too large. In our tests r²SCAN's ε∞ was 7% above measurement in GaAs, but 29% in Cu₂O, whose band edge has d states.", "Born charges in e, as means over directions: In +2.55, P −2.55.", "Static permittivity, with the ions free and the cell held: 14.1. The ions' part comes from the vibration at 297 cm⁻¹, whose kinetic energy is 79% P and 21% In.", "Optical vibrations at Γ, without the longitudinal shift, in cm⁻¹: 297* (×3). Those marked * are infrared-active. With the field that a long polar wave brings, the highest frequency in any direction is 333 cm⁻¹."], "on_the_method": {"caveats": ["In PBE+D3, whose gaps are usually too narrow, the least direct gap is only 0.63 eV, so the index and the figures that follow from it may be too large."]}}, "run_times": {"this_calculation": ["Our DFT code, PBE+D3 DFPT Γ-point phonons, permittivity and Born charges with their ground state (2 atoms, 9×9×9 k-mesh, 12×12×12 non-uniform k-mesh for the field's response in a reduced basis): 79 s on 4 vCPUs (Intel Xeon)."]}}